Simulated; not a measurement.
{"step": "AlH* → Al* + H*", "face": "Rh(111)", "about": "Part of a network of reactions for the thermal atomic layer deposition of Rh on itself. The slab was cut from the crystal at rev-vdW-DF2's lattice (a = 3.811 Å), and is 6.6 Å thick, with its lowest 50% of atoms held. In rev-vdW-DF2's tests of this slab with Cl, CO and an adatom, a finer k-mesh than the energies' moved an energy of adsorption by up to 0.01 eV (0.6%), a wider cell (where the site was the same) by 0.04 eV (2.1%), and more held layers by 0.06 eV (3.0%), where the percentages are of those energies' mean size. The clean slab has no moment in rev-vdW-DF2, but r²SCAN+rVV10 has a magnetic state that is 3 meV an atom lower, which isn't used.", "method": "Plane-wave PAW DFT in our DFT code. rev-vdW-DF2 made the structures and vibrations, from starts that learned potentials proposed, and r²SCAN+rVV10, optB88-vdW and RPBE are single points on those structures. optB88-vdW is close kin to rev-vdW-DF2, so their agreement shows little, and RPBE has no dispersion, so it binds large fragments too weakly. A star marks what is adsorbed. Each fragment is alone in its cell on a clean face, where a film that grows is crowded and rough. Energies are electronic, with no zero-point energy unless they say so. The slab is Rh64, with its lowest 32 atoms held, in a cell of 1.01 nm² by 22.5 Å, with a dipole correction. Its k-mesh is 2×2 shifted for structures and 3×3 shifted for energies, which are extrapolated from a Gaussian smearing of 0.2 eV. Each energy had a search for lower electronic states. rev-vdW-DF2's also tested for a magnet, and the other methods have spin only where it found one. Wavenumbers are with the slab held still, so by the reduced mass the stretch of a bond to one of its atoms is too low, by up to about half where that atom is much the lighter. Reactants and products are each at their lowest found, and apart, from runs that aren't among those timed here. Atoms count as bonded within 1.22 times the sum of their covalent radii plus 0.1 Å, and hollows of different stacking aren't told apart.", "search": "The learned potential PET-MAD began 18 scans and 40 guesses with the bonds half made, and refined the lowest, which it also tried at 24 other places. Another learned potential climbed from 32 copies of the lowest tops. DFT tried 3 of the lowest paths, and a lower one may exist. Moves between sites and conformers are taken to be faster than the step. One calculator jumped between all these structures, which is the likely cause of any warning on its trajectory's energy.", "known_errors": ["Against 15 barriers of small molecules on Ru, Rh, Ir and NiAl, derived from measurements (three are those of functionals that match molecular beams, one of them RPBE), the mean absolute error was 0.41 eV (46% of the mean size) in rev-vdW-DF2, 0.50 (55%) in r²SCAN+rVV10, 0.35 (39%) in optB88-vdW and 0.16 (18%) in RPBE. On average rev-vdW-DF2 put the 7 from the gas 0.56 eV (77%) too low, the 5 splittings on the surface 0.29 eV (31%) too low and the 3 recombinations 0.28 eV (22%) too high. In rev-vdW-DF2, 29 differences between them of over 0.2 eV (0.87 on average) were 58% off, and 86% had the right sign. So rev-vdW-DF2 missed our pass mark (0.2 eV and 25%, with differences under 50% off and 85% right in sign). RPBE met it. Trends between faces are barely tested. No measured case had a halogen, a precursor or a large ligand, or was on Mo or a silicide.", "In all 26 whole reactions that were checked against tabulated enthalpies (of metal halides, carbonyls and RuO₄), all four methods put the way from the gaseous precursor to the film too far uphill, by a mean 1.6 to 1.9 eV a molecule (47% to 57% of the mean size). Their spread doesn't show this error, and how it's shared among the steps is unknown.", "A random 162 steps were searched again on PET-MAD alone, about three times as hard and from another seed. In rev-vdW-DF2 its top was over 0.1 eV lower (about 14% of a typical barrier) in 24, and that much higher in 11. Only 10 of the lower ones were converged saddles that lead to the products, and those were at most 0.5 eV lower.", "As a test of the program alone, VASP made r²SCAN+rVV10 single points on the same structures for 1099 steps of smaller fragments without spin. Its barriers differed from our DFT code's by a mean 0.004 eV (0.6% of their mean size), and by at most 0.03."], "outcome": "The top is a saddle that was converged on DFT's forces, with a negative curvature along its mode. DFT relaxations from its two sides gave the structures before and after it. Those could stop at 0.05 eV/Å, so either may be a shelf and no true minimum.", "top_above_the_reactants_eV": {"r²SCAN+rVV10": 0.09, "optB88-vdW": 0.17, "RPBE": 0.25}, "reaction_energy_eV": {"rev-vdW-DF2": -0.19, "r²SCAN+rVV10": -0.22, "optB88-vdW": -0.1, "RPBE": -0.01, "range": "0.21 eV, 162% of their mean size (0.12 eV without RPBE)", "signs": "too near zero to tell"}, "rates": {"about": "By transition-state theory, at kT/h over the highest in free energy of the top and the two sides, with no tunnelling, diffusion or count of equivalent paths. Where two fragments meet, a constant is per site, and is to be multiplied by both coverages. The adsorbate's atoms vibrate harmonically on a rigid slab, with imaginary modes and those under 50 cm⁻¹ raised to that, which understates the entropy of what is loosely bound.", "°C": [200, 300, 400], "forward": {"rev-vdW-DF2_zero_point_change_to_the_top_eV": -0.04, "rev-vdW-DF2_prefactor_over_the_top_at_300_°C_per_s": "1.0e+13", "log10_rate_constant_per_s": {"rev-vdW-DF2": [12.2, 12.4, 12.5], "r²SCAN+rVV10": [12.4, 12.5, 12.6], "optB88-vdW": [11.5, 11.8, 12.0], "RPBE": [10.7, 11.2, 11.5], "range": [1.7, 1.3, 1.1], "range_without_RPBE": [0.9, 0.7, 0.6]}}, "backward": {"rev-vdW-DF2_zero_point_change_to_the_top_eV": -0.04, "rev-vdW-DF2_prefactor_over_the_top_at_300_°C_per_s": "2.4e+13", "log10_rate_constant_per_s": {"rev-vdW-DF2": [10.5, 11.1, 11.5], "r²SCAN+rVV10": [10.3, 10.9, 11.3], "optB88-vdW": [10.8, 11.3, 11.7], "RPBE": [10.9, 11.4, 11.8], "range": [0.6, 0.5, 0.5], "range_without_RPBE": [0.5, 0.4, 0.4]}}}, "in_rev-vdW-DF2": {"apart": {"AlH*": "Al to 3 Rh", "Al*": "Al to 3 Rh", "H*": "H to 3 Rh"}, "along_the_path": {"before": {"eV_against_the_top_on_the_structures_mesh": -0.01, "parting_Al1–H2_Å": 2.03, "bonded": "Al to 3 Rh; H to 1 Rh"}, "top": {"eV_against_the_top_on_the_structures_mesh": 0.0, "parting_Al1–H2_Å": 2.33, "bonded": "Al to 3 Rh; H to 1 Rh"}, "after": {"eV_against_the_top_on_the_structures_mesh": -0.21, "parting_Al1–H2_Å": 3.32, "bonded": "Al to 3 Rh; H to 3 Rh"}}, "at_the_top": {"bonds_to_the_slab_Å": {"Al1–Rh(s)": [2.42, 2.42, 2.43], "H2–Rh(s)": [1.6]}, "bader_charge_e": 1.11, "bader_charges_e": {"Al1": 1.24, "H2": -0.13}, "work_function_eV": {"clean": 5.43, "with_it": 4.96}, "d_band_centre_of_the_bonded_atoms_when_clean_eV": -1.77, "largest_move_of_a_slab_atom_Å": 0.14, "wavenumbers_cm-1": "311i 161 166 180 295 1843", "structure_Å": "Al1 0.00 0.00 1.88; H2 -2.00 1.16 1.59; Rh(s) -0.05 -1.58 0.05; Rh(s) -1.45 0.83 0.12; Rh(s) 1.34 0.83 0.05"}}, "run_times": ["a search for a fragment's poses with the learned potential PET-MAD (66 atoms): 151 s on 16 vCPUs (Intel Xeon).", "a search for a step's saddles with the learned potential PET-MAD (66 atoms): 650 s on 16 vCPUs (Intel Xeon).", "rev-vdW-DF2 search for a saddle and its ends in our DFT code, with the learned potential PET-MAD choosing the steps, 3 runs (66 atoms): 377 to 725 s each on 16 vCPUs (Intel Xeon).", "rev-vdW-DF2 relaxation of a slab in our DFT code (64 atoms): 27 s on 16 vCPUs (AMD EPYC).", "rev-vdW-DF2 single point on a slab in our DFT code, with a search for lower electronic states, 3 runs (64 to 66 atoms): 21 to 562 s each on 16 vCPUs (AMD EPYC, Intel Xeon).", "r²SCAN+rVV10 single point on a slab in our DFT code, with a search for lower electronic states, 2 runs (64 to 66 atoms): 103 to 138 s each on 16 vCPUs (AMD EPYC).", "optB88-vdW single point on a slab in our DFT code, with a search for lower electronic states, 2 runs (64 to 66 atoms): 43 to 136 s each on 16 vCPUs (AMD EPYC, Intel Xeon).", "RPBE single point on a slab in our DFT code, with a search for lower electronic states, 2 runs (64 to 66 atoms): 26 to 80 s each on 16 vCPUs (AMD EPYC, Intel Xeon).", "searches for saddles and their ends with a learned potential, and not DFT (66 atoms): 12 s on one shared H100.", "rev-vdW-DF2 force constants of an adsorbate by finite differences in our DFT code (66 atoms): 129 s on 16 vCPUs (AMD EPYC)."]}